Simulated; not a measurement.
{"formula": "KOH", "space_group": "P2_1/c", "property": "relaxed structure and ground state", "method": {"name": "r²SCANh", "program": "dft", "in_general": "The crystal is relaxed with density functional theory in a plane-wave PAW code, using r²SCANh, a hybrid of r²SCAN with a tenth of exact exchange, with spin. DFT starts from a learned potential's guess (PET-MAD or PET-OMat) where that lies near the starting structure, and from the starting structure too where the guess goes far. A few collinear magnetic orders are tried wherever a moment survives, and the relaxation keeps the starting symmetry unless such an order lowers it. All this is at 0 K, for perfectly ordered crystals, without zero-point energy, spin–orbit coupling, a Hubbard U or long-range dispersion forces. Here r²SCAN relaxes each crystal first and searches its magnetic orders. r²SCANh then relaxes it again on a coarser k-mesh, and its energy is corrected to the usual mesh by the change that r²SCAN shows between the two. That leaves an error of about 2 meV per atom in an insulator, and up to 20 in a metal. Where both functionals give a crystal no moments and a gap of over 0.15 eV, and r²SCAN shows that the coarser mesh displaces its structure, that is corrected in the same way.", "caveats": ["When hot, KOH is cubic, with its OH ions oriented at random. This is an ordered monoclinic form."]}, "values": {"volume_Å3_per_atom": 13.52, "density_g_per_cm3": 2.3, "formation_energy_eV_per_atom": -1.44, "band_gap_eV": 5.44, "least_direct_gap_eV": 5.46, "magnetic_order": "none"}, "structure": {"cell": {"a": 5.607, "b": 3.958, "c": 7.827, "beta": 110.89}, "sites": [["K", "4e", 0.2199, 0.2486, 0.4308], ["O", "4e", 0.2887, 0.7308, 0.1997], ["H", "4e", 0.4315, 0.6138, 0.733]], "relaxed_in": "r²SCANh", "starting_structure": "a measured one, of the deuterated compound, from the Crystallography Open Database", "before_relaxation": {"space_group": "P2_1/c", "cell": {"a": 5.903, "b": 3.942, "c": 7.922, "beta": 113.95}, "sites": [["K", "4e", 0.205, 0.243, 0.441], ["O", "4e", 0.266, 0.736, 0.211], ["H", "4e", 0.431, 0.639, 0.737]]}}, "measured": ["Measured at an unlisted temperature: a = 5.903 Å, b = 3.942 Å, c = 7.922 Å and β = 113.95° (Mach et al., Zeitschrift für anorganische und allgemeine Chemie 553, 187, 1987; COD 1538672). That crystal had deuterium in place of hydrogen. The relaxed volume is 3.7% smaller. In the measured cell, the relaxed fractional coordinates put every atom within 0.19 Å of its measured place."], "notes_on_the_results": {"notes": ["Relaxed KOH: space group P2_1/c, 12 atoms in the primitive cell, 13.52 Å³ per atom, 2.30 g/cm³", "Neighbours: K has 7 O at 2.67 to 3.26 Å. O has 1 H at 0.97 Å and 7 K at 2.67 to 3.26 Å. H has 1 O at 0.97 Å, and faces 1 O at 2.00 Å (O–H···O 176°). The shortest K–K distance is 3.53 Å.", "The strongest bonds, judged by their lengths, form a three-dimensional network, which would be layers without the K–O bonds of 3.21 Å or more.", "DFT ends in this structure both from the starting structure and from a learned potential's guess. Those two relaxations were in r²SCAN, from whose result r²SCANh went on.", "Formation energy: −1.440 eV per atom, from bcc K (space group Im-3m), O₂ molecules and H₂ molecules.", "Magnetism: no moments.", "r²SCAN had relaxed the crystal to 13.59 Å³ per atom.", "Band gap (r²SCANh): 5.44 eV, indirect, from the zone-boundary point k = (0.5, 0, 0) to Γ. The least direct gap is 5.46 eV, at Γ. On this structure r²SCAN's gap is 4.59 eV, and its least direct gap is 4.61 eV. Here k is in the reciprocal axes of the conventional cell."]}, "run_times": {"this_calculation": ["r²SCAN single point, 5 runs (12 atoms): from 4 s (24 k-points) to 16 s (60 k-points, spin-polarised) on 4 vCPUs, summing to 52 s.", "r²SCAN relaxation, 3 runs (12 atoms): from 20 s (36 k-points, 7 steps) to 30 s (60 k-points, 15 steps) on 4 vCPUs, summing to 72 s.", "r²SCANh relaxation (12 atoms, 24 k-points, 5 steps): 50 s on 16 vCPUs (Intel Xeon).", "r²SCAN single point with band energies (12 atoms, 60 k-points, bands at 135 k-points): 5 s on 16 vCPUs (Intel Xeon).", "r²SCAN single point with band energies (12 atoms, 60 k-points, bands at 22 k-points): 6 s on 4 vCPUs (Intel Xeon).", "r²SCANh single point with band energies (12 atoms, 36 k-points, bands at 1 k-point): 13 s on 16 vCPUs (AMD EPYC).", "Together these used 27 vCPU-minutes."]}}